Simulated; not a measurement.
{"formula": "Mn(SCN)2", "space_group": "C2/m", "property": "refractive index and optical absorption", "method": {"name": "r²SCAN+rVV10 by independent particles, moved to HSE06's gap, without excitons, local fields, phonons or spin–orbit coupling", "program": "dft", "known_error": "We have no test on magnets, and in our tests on 54 other crystals with direct gaps over 1.2 eV, it missed the refractive index measured below the gap by 3% on average."}, "notes": ["In a magnet one shift for all transitions is crude, and those within an ion's own shell, which colour many such crystals, are missing. Local fields would lower the index and the absorption most for light polarised perpendicular to its layers. In our tests on four layered semiconductors, that index less the one within the layers was 0.2 to 0.6 too high, so a large birefringence may be half the real one, and a small one many times too small or of the wrong sign.", "The onsets share the error of HSE06's gap. In our tests on 44 magnetic insulators of 3d metals, HSE06 missed the measured gap, mostly an edge of absorption, by 0.7 eV on average, and was usually too wide.", "The remaining notes are on the crystal's structure and ground state.", "Without a U, the gap in r²SCAN+rVV10 of a compound with moments on an open d shell can be several times too narrow.", "r²SCAN+rVV10 can choose the wrong magnetic order, or give one to a crystal that really has none."], "structure": {"cell": {"a": 10.653, "b": 3.846, "c": 6.11, "beta": 103.22}, "sites": [["Mn", "2a", 0, 0, 0], ["C", "4i", 0.2424, 0, 0.7802], ["N", "4i", 0.1419, 0, 0.8273], ["S", "4i", 0.3829, 0, 0.7162]], "relaxed_in": "r²SCAN+rVV10", "starting_structure": "a calculated one from the Open Quantum Materials Database"}, "values": {"refractive_index_at_long_wavelengths": 2.02, "electronic_permittivity": 4.07, "refractive_index_at_589_nm": 2.09, "refractive_index_at_589_nm_by_polarisation": {"nearly perpendicular to the ab plane": 1.78, "along b": 1.8, "at 9° from a": 2.58}, "birefringence_at_long_wavelengths": 0.708, "birefringence_at_589_nm": 0.802, "abbe_number": 19, "onset_of_direct_absorption_at_1_per_μm_eV": 3.91, "onset_above_band_gap_eV": 0.21, "onset_of_direct_absorption_at_10_per_μm_eV": 3.96, "direct_absorption_at_589_nm_per_μm": 0, "efficiency_of_an_ideal_solar_cell_0.5_μm_thick_by_direct_absorption_percent": 0.1}, "ground_state": {"method": "r²SCAN+rVV10", "program": "dft", "energy_above_hull_meV_per_atom": 268, "magnetic_order": "antiferromagnetic"}, "notes_on_the_results": {"notes": ["Every transition is moved up by 1.60 eV, which makes the least direct gap 3.91 eV, as in HSE06. The band gap in HSE06 is 3.70 eV, and without phonons nothing is absorbed between the two.", "The transition across r²SCAN+rVV10's least direct gap is allowed: its Kane energy 2|p|²/m is 1.04 eV, as a mean over polarisations.", "Some polarisation reaches 1 per μm at 3.91 eV, and at 4.18 eV all of them do, a spread of 0.27 eV. The first polarisation lies at 7° from a and the last nearly perpendicular to the ab plane, 88° apart.", "Up to 11 eV, the mean ε₂, smoothed, has 5 peaks, of which the lowest in energy and the most prominent are 3.1 at 4.2 eV, 2.7 at 4.8 eV, 6.1 at 7.4 eV and 5.6 at 8.1 eV."]}, "run_times": {"this_property": ["HSE06 single point with band energies (14 atoms, 32 k-points, bands at 7 k-points, spin-polarised): 30 s on 16 vCPUs (AMD EPYC).", "r²SCAN+rVV10 single point with independent-particle optics, 2 runs (14 atoms, 150 k-points, spin-polarised): 18 s (1 k-point for the optics, 32 empty bands) and 4.3 min (60 empty bands) on 16 vCPUs (AMD EPYC).", "Together these used 82 vCPU-minutes."]}}